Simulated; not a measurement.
{"formula": "BaDy2CoO5", "space_group": "Pnma", "property": "magnetic ground state among collinear orders", "method": {"name": "r²SCAN+U (U = 2.3 eV on Co)", "program": "our DFT code", "known_error": "On oxides and halides with a U in our tests, it told rightly whether a magnet has a net moment or is an antiferromagnet in 158 of 184, missed measured ordered moments by 0.3 μB on average, and gave an order to 10 of 11 that really have none. Its competing phases and elements may have used any of our builds. Put on one zero, their energies agreed within 0.13 meV per atom in nine of ten, but about one magnetic run in fifty ended in another state."}, "notes": ["The moments are spins alone, and a site's is that within a sphere whose radius is about 0.4 of its atom's shortest bond.", "A label such as O1 counts that element's sites, in the structure's order.", "Dy is calculated as trivalent, with its 4f electrons held in the core, so their moment and levels are left out. Its PAW file is pslibrary's, regenerated with an added f projector that was set by agreement with VASP.", "In our tests on oxides, the gap in r²SCAN with a U missed measured ones by 0.5 eV on average, and was about as often too wide as too narrow."], "caution": "Some of these results are doubtful; see the notes after them.", "values": {"magnetic_order_without_4f_moments": "antiferromagnetic", "kind_of_order_is_decided_in_this_method": true, "net_moment_without_4f_moments_μB_per_formula_unit": 0.0, "site_moments_without_4f_moments_μB": {"Co": [2.5, -2.5], "O1": [0.06, -0.06], "O2": [0.05, -0.05], "O3": [0.05, -0.05]}, "list_of_orders": [{"order": "the ground state's order (spins opposed in half of the Co–Co pairs at 5.13 Å, half at 5.45 Å, none at 6.19 Å and all at 7.06 Å)", "energy_meV_per_magnetic_atom": -1.5}, {"order": "spins opposed in half of the Co–Co pairs at 5.13 Å, half at 5.45 Å, none at 6.19 Å and none at 7.06 Å", "energy_meV_per_magnetic_atom": -1.4}, {"order": "spins opposed in none of the Co–Co pairs at 5.13 Å, all at 5.45 Å, all at 6.19 Å and none at 7.06 Å", "energy_meV_per_magnetic_atom": -1.2}, {"order": "spins opposed in half of the Co–Co pairs at 5.13 Å, half at 5.45 Å, half at 6.19 Å and all at 7.06 Å", "energy_meV_per_magnetic_atom": -0.8}, {"order": "spins opposed in all of the Co–Co pairs at 5.13 Å, none at 5.45 Å, all at 6.19 Å and none at 7.06 Å", "energy_meV_per_magnetic_atom": -0.6}, {"order": "parallel spins", "energy_meV_per_magnetic_atom": 0}]}, "structure": {"cell": {"a": 12.277, "b": 5.713, "c": 7.062}, "sites": [["Ba", "4c", 0.099, 0.25, 0.0786], ["Dy", "4c", 0.2082, 0.25, 0.6208], ["Dy", "4c", 0.4256, 0.25, 0.9013], ["Co", "4c", 0.3469, 0.25, 0.307], ["O", "4c", 0.3981, 0.25, 0.5756], ["O", "8d", 0.0654, 0.5037, 0.6672], ["O", "8d", 0.2248, 0.0016, 0.3608]], "relaxed_in": "r²SCAN+U (U = 2.3 eV on Co)", "starting_structure": "a calculated one from the Materials Project"}, "ground_state": {"method": "r²SCAN+U", "program": "our DFT code", "energy_above_hull_meV_per_atom": 0}, "notes_on_the_results": {"notes": ["By their coarse meshes of k-points, the list's energies can be several meV off.", "Spins are opposed in half of the Co–Co pairs at 5.13 Å and in half at 5.45 Å. The spins form alternating (011) layers, 4.4 Å apart.", "This is the lowest state found from 14 collinear starts. The list's distances and energies, per Co, are from rougher runs with fewer k-points, on the structure relaxed from parallel spins. With the full k-points, and relaxed only where that promised a gain, this state lies 1.5 meV per Co below parallel spins. Relaxing this order promised next to no gain, so its structure is the one to which the parallel start relaxed. The list leaves out further states, from −0.8 up.", "The electrons with a U may settle in several states, and this is the lowest that a search found in this cell."]}}